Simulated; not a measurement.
{"subject": "A step of wet etching: the Ge–H bond of GeH(SiH₃)₂–H, attacked in water by peracetic acid with HF, as an oxidant, with 3 further water molecules", "context": "The cluster is a free molecule that stands for one site of SiGe, with no lattice to hold it. The etchant is met in mixtures of HF, H₂O₂ and acetic acid. Clusters and etchants are crossed systematically, so this needn't be a workable etch, and one step's rate isn't a film's etch rate.", "cluster_smiles": "[SiH3][GeH:1]([SiH3])[H:2]", "etchant_smiles": "[OH:3][O:4]C(C)=O.F", "numbered_atoms": "1 is the centre, 2 leaves it, and 3 or an atom like it attacks, and parts from 4. Protons on N, O, S and halogens are free to move, so the names are of the starting forms.", "total_charge": 0, "method": {"search": "A learned potential (OrbMol-v2), with a correction for the solvent that we fitted to DFT, searched at random for the complexes, intermediates and saddles, with protons passing directly or by way of the other molecules. It kept only paths on which the named etchant breaks the named bond, though a water may bind the centre too, and which leave the cluster's other bonds whole. So an attack by another of the molecules, on another bond or on a capping group may be faster. Most of that search ran on a quicker network that we taught to copy the potential, which then refined the lowest. All structures are closed shells, so no path by way of radicals, or of the solid's own electrons and holes, was searched.", "structures_and_vibrations": "B3LYP-D4 in PySCF, in a C-PCM continuum of water with SMD's radii (but at least 2 Å for metals), then converged the lowest candidates, followed each saddle downhill to both its ends by relaxations in short steps, and gave the vibrations, by differences of its forces. Its basis is def2-SVP on H to F, and def2-TZVP on heavier atoms without the main groups' f functions, with diffuse functions on N, chalcogens and halogens. Every structure, vibration and energy here is from DFT or beyond. ", "energies": "Final energies are single points by PySCF, in the def2-TZVPD basis with density fitting, in SMD's continuum of water at 25 °C, with SMD18's radii for Br and I and at least 2 Å for each metal. Elements past Kr have def2's scalar-relativistic core potentials, and there is no other relativity, no spin–orbit coupling and no counterpoise correction. The second continuum is C-PCM, with 1.2 times the van der Waals radii (1.32 Å for H, and at least 2.4 Å for metals) and no surface tensions. The values in a vacuum are on the same structures. There most ions with two or more negative charges don't bind their last electrons, which only the basis holds in. CCSD(T) is a composite estimate of its basis limit in a vacuum, with ωB97M-V's solvation energy added: Hartree–Fock in quadruple zeta, MP2's correlation extrapolated from triple and quadruple zeta (both by PySCF), and Psi4's DLPNO-CCSD(T) less its local MP2 in triple zeta, with its normal cut-offs, but for a tight one on pairs and looser ones on triples. The bases are jun-cc-pV(n+d)Z for H, B to F and Al to Cl, cc-pwCVnZ for the d block, and aug-cc-pwCVnZ less its highest diffuse shell for the heavier p block, with core potentials from Cu on. The d block's outer cores and the heavier p block's d shells are correlated, and other cores are frozen. On 14 small reactions of ours, the local approximation was 0.014 eV (0.6% of their mean size) from canonical CCSD(T) on average, and at most 0.04 eV (3%), and bound every complex a little too weakly.", "charges_and_bond_orders": "Charges, Wiberg's bond orders (both in intrinsic atomic orbitals) and frontier levels are ωB97M-V's in SMD. Atoms are numbered by their lines in that point's own structure, and angles are in degrees.", "free_energies": "A free energy adds to each method's energy the zero-point and thermal terms of a rigid rotor and harmonic oscillator, with Grimme's free-rotor entropy for soft modes, at 1 mol/L. Each state is the lowest arrangement that was found for it, with no symmetry number or entropy of conformers, so values are for one bond. Changes of conformer and of hydrogen bonds, the moves of protons away from an intermediate's centre or within the reactants' and products' complexes, and a metal's uptake of water are all taken to be fast.", "barriers_and_rates": "The barrier is the largest rise in free energy along the path, from the separate reactants, their complex, or any intermediate that is reached before that rise's top. B3LYP-D4, with estimated thermal terms, judges which minima off the path are so reached. But where such a minimum seemed deep enough to raise the barrier, and its way in lay within about 30 kJ/mol of that top, ωB97M-V at 25 °C settles it for all methods. Every method's barrier is along the path that is lowest by ωB97M-V, which needn't be its own lowest. Rates are Eyring's, with no tunnelling or recrossing. The continuum is that of pure water at 25 °C at every temperature, which is a rough stand-in for a hot or concentrated bath, and its own entropy is counted in the energy. Bringing molecules together costs a gas's entropy here, so a barrier from the separate reactants probably grows too fast with temperature, by roughly 15 kJ/mol in 100 K, and these rates give no reliable activation energy."}, "known_errors": "These calculations missed their check against measurements, in every method. On 31 measured rates of molecules in water, ωB97M-V's barriers are 13 kJ/mol (17%) off on average, which is over a hundredfold in rate. It orders 49 of 53 clearly different pairs of molecules' rates rightly, but its differences are about as far off as the measured ones are large. Against 19 etch rates of Si, Ge and their compounds, each taken as one site's barrier, it's 27 kJ/mol (30%) off, and orders only 16 of 21 clear pairs rightly, so it doesn't predict selectivities. Its 22 activation energies are 30 kJ/mol (51%) too low on average. No molecule tested an oxidation, fluoride's attack on Si, or any bond of Si or Ge but Si–O, and nothing tested HfO₂, ZrO₂, a low-k film or any III–V compound but AlN. For bonds of Ge, ωB97M-V rightly makes SiGe slower than Si in TMAH, but with a barrier 40 kJ/mol (46%) too high. That of Ge in H₂O₂ is 57 (83%) too high, which wrongly makes it slower than Si there, though it really etches far faster. In our oxidations by peroxides, ωB97M-V is on average 14 kJ/mol (about 12% of the barrier) above CCSD(T) at 100 highest saddles whose O–O is over 1.7 Å, by up to 49, but on average level with it at 292 shorter ones. So a barrier with a long O–O is probably too high, and its choice between two mechanisms with unlike O–O lengths is unreliable. The products' complex is the lowest oxidised form that was found, which may lie further steps beyond the last saddle. In our own tests, three new searches in place of the one, with an earlier and less thorough way of following them up, moved 102 barriers by 4 kJ/mol (6%) on average, 13 of them by over 10, and by at most 26. Converging and vibrating the structures again in a triple-zeta basis on every atom moved 21 smaller cases' barriers by 1.2 kJ/mol (1.4%) on average, and by at most 4. The forces leave out the grid's response. Adding it, on a finer grid, moved 34 structures' free energies by 0.3 kJ/mol on average (0.4% of a typical barrier), and by at most 3.", "separate_reactants": {"about": "The zero of every level is the cluster alone at 1 mol/L, and the etchant together with its waters at 1 mol/L, each in the continuum. That leaves out the coming together of C₂H₄O₃ and HF from a dilute bath, whose free energy is +7 kJ/mol by ωB97M-V at 1 mol/L, from three waters round each.", "cluster": {"centre": "Ge2", "centre's_charge": 0.05, "centre's_neighbours": [{"atoms": "Ge2–H7", "group": "H, which leaves", "length_ang": 1.545, "bond_order": 0.97, "charge": -0.07}, {"atoms": "Ge2–Si1", "group": "SiH₃", "length_ang": 2.391, "bond_order": 1.0, "charge": 0.44, "angle_from_the_leaving_atom": 109}, {"atoms": "Ge2–Si3", "group": "SiH₃", "length_ang": 2.391, "bond_order": 1.0, "charge": 0.44, "angle_from_the_leaving_atom": 109}, {"atoms": "Ge2–H8", "group": "H", "length_ang": 1.545, "bond_order": 0.97, "charge": -0.07, "angle_from_the_leaving_atom": 107}], "highest_filled_eV": -9.633, "lowest_empty_eV": 1.108}, "etchant_with_its_waters": {"molecules": "C₂H₄O₃ + HF + 3 H₂O", "highest_filled_eV": -11.069}}, "mechanism": "oxidation in one step", "lowest_path_found": [{"point": "the reactants' complex", "molecules": "C₂H₄O₃ + GeSi₂H₈ + HF + 3 H₂O", "free_energy_at_25_C_kJ_per_mol": {"ωB97M-V": 26.5, "PBE0-D3(BJ)": 25.0, "r²SCAN-D4": 27.5, "LC-ωPBE-D3(BJ)": 23.7, "ωB97M-V in C-PCM": 35.3}, "energy_without_thermal_terms_by_ωB97M-V_kJ_per_mol": -23.3, "centre": "Ge2", "centre's_charge": 0.04, "centre's_neighbours": [{"atoms": "Ge2–H4", "group": "H, which leaves", "length_ang": 1.54, "bond_order": 0.97, "charge": -0.07}, {"atoms": "Ge2–Si1", "group": "SiH₃", "length_ang": 2.391, "bond_order": 1.0, "charge": 0.44, "angle_from_the_leaving_atom": 109}, {"atoms": "Ge2–Si3", "group": "SiH₃", "length_ang": 2.39, "bond_order": 1.0, "charge": 0.43, "angle_from_the_leaving_atom": 111}, {"atoms": "Ge2–H17", "group": "H", "length_ang": 1.546, "bond_order": 0.97, "charge": -0.07, "angle_from_the_leaving_atom": 107}]}, {"point": "saddle 1", "what": "Between the two ends of its descents, Ge2–O5 forms, H4–O5 forms, Ge2–H4 breaks, O5–O6 breaks, H25 moves from F10 to O13 and H27 moves from O5 to O11.", "unstable_mode_per_cm": "809i", "that_mode_mostly_changes": ["H4–O5", "Ge2–H4"], "free_energy_at_25_C_kJ_per_mol": {"ωB97M-V": 127.3, "PBE0-D3(BJ)": 97.7, "r²SCAN-D4": 66.2, "LC-ωPBE-D3(BJ)": 144.2, "ωB97M-V in C-PCM": 134.4}, "energy_without_thermal_terms_by_ωB97M-V_kJ_per_mol": 87.9, "centre": "Ge2", "centre's_charge": 0.1, "centre's_neighbours": [{"atoms": "Ge2–H4", "group": "H, which leaves", "length_ang": 1.637, "bond_order": 0.67, "charge": 0.02}, {"atoms": "Ge2–Si1", "group": "SiH₃", "length_ang": 2.391, "bond_order": 0.99, "charge": 0.46, "angle_from_the_leaving_atom": 105}, {"atoms": "Ge2–Si3", "group": "SiH₃", "length_ang": 2.392, "bond_order": 0.99, "charge": 0.45, "angle_from_the_leaving_atom": 109}, {"atoms": "Ge2–O5", "group": "OH(O)", "length_ang": 2.97, "bond_order": 0.11, "charge": -0.43, "hydrogen_bonds_accepted": 0, "angle_from_the_leaving_atom": 11}, {"atoms": "Ge2–H17", "group": "H", "length_ang": 1.546, "bond_order": 0.96, "charge": -0.05, "angle_from_the_leaving_atom": 103}], "other_changing_bonds": [{"atoms": "H4–O5", "length_ang": 1.404, "bond_order": 0.26}, {"atoms": "O5–O6", "length_ang": 1.73, "bond_order": 0.64}, {"atoms": "F10–H25", "length_ang": 1.063, "bond_order": 0.49}, {"atoms": "O13–H25", "length_ang": 1.31, "bond_order": 0.34}]}, {"point": "the products' complex", "molecules": "GeSi₂H₈O + C₂H₄O₂ + HF + 3 H₂O", "free_energy_at_25_C_kJ_per_mol": {"ωB97M-V": -335.9, "PBE0-D3(BJ)": -338.8, "r²SCAN-D4": -331.4, "LC-ωPBE-D3(BJ)": -341.7, "ωB97M-V in C-PCM": -332.9}, "energy_without_thermal_terms_by_ωB97M-V_kJ_per_mol": -392.6, "centre": "Ge2", "centre's_charge": 0.47, "centre's_neighbours": [{"atoms": "Ge2–H4", "group": "H(O), which leaves", "length_ang": 2.876, "bond_order": 0, "charge": 0.38}, {"atoms": "Ge2–Si1", "group": "SiH₃", "length_ang": 2.395, "bond_order": 0.98, "charge": 0.44}, {"atoms": "Ge2–Si3", "group": "SiH₃", "length_ang": 2.399, "bond_order": 0.97, "charge": 0.43}, {"atoms": "Ge2–O5", "group": "OH", "length_ang": 1.859, "bond_order": 0.69, "charge": -0.8, "hydrogen_bonds_accepted": 1}, {"atoms": "Ge2–H17", "group": "H", "length_ang": 1.545, "bond_order": 0.94, "charge": -0.07}]}], "barrier": {"at_25_C_kJ_per_mol": {"ωB97M-V": 127.3, "PBE0-D3(BJ)": 97.7, "r²SCAN-D4": 66.2, "LC-ωPBE-D3(BJ)": 144.2, "ωB97M-V in C-PCM": 134.4}, "range_over_the_methods_kJ_per_mol": 78.0, "that_range_as_percent_of_ωB97M-V's_barrier": 61, "by_ωB97M-V_it_runs": "from the separate reactants to saddle 1", "its_parts_by_ωB97M-V_kJ_per_mol": {"energy_in_a_vacuum": 95.8, "the_continuum": -7.9, "zero_point_energy": -7.4, "thermal_enthalpy": 4.1, "minus_T_times_entropy": 42.7}, "the_same_rise_by_the_structures'_B3LYP-D4_kJ_per_mol": 87.2}, "rates": [{"celsius": 25, "barrier_by_ωB97M-V_kJ_per_mol": 127.3, "log10_of_the_rate_per_second_with_1_mol_per_L_of_etchant_with_its_parts_together": {"ωB97M-V": -9.5, "PBE0-D3(BJ)": -4.3, "r²SCAN-D4": 1.2, "LC-ωPBE-D3(BJ)": -12.5, "ωB97M-V in C-PCM": -10.8}}, {"celsius": 80, "barrier_by_ωB97M-V_kJ_per_mol": 136.1, "log10_of_the_rate_per_second_with_1_mol_per_L_of_etchant_with_its_parts_together": {"ωB97M-V": -7.3, "PBE0-D3(BJ)": -2.9, "r²SCAN-D4": 1.8, "LC-ωPBE-D3(BJ)": -9.8, "ωB97M-V in C-PCM": -8.3}}], "net_reaction": {"about": "That bond's reaction with the neutral reagent, between separate molecules in the continuum with no explicit water, each at 1 mol/L but for water, which is pure. The path's own products may differ from these, as by taking up water. Against eight measured equilibria, ωB97M-V's net reactions are 28 kJ/mol (109%) too favourable for the four in which HF replaces a borate's OH, and 6 (47%) off on average for the rest.", "smiles": "CC(=O)OO + [SiH3][GeH2][SiH3] >> CC(=O)O + [OH][GeH]([SiH3])[SiH3]", "free_energy_at_25_C_kJ_per_mol": {"ωB97M-V": -349.4, "PBE0-D3(BJ)": -342.7, "r²SCAN-D4": -336.5, "LC-ωPBE-D3(BJ)": -350.7, "CCSD(T)": -355.4, "ωB97M-V in C-PCM": -340.7}, "energy_without_thermal_terms_by_ωB97M-V_kJ_per_mol": -357.4}, "starts_in_the_search": 7301, "doubts": ["Some of these results are doubtful; see the notes after them."], "series": ["Ge–H, with H or SiH₃ on the centre, in which what changes is the number of SiH₃ groups on the centre", "MH–H with two M′H₃ groups, in which what changes is the elements M and M′", "GeH(SiH₃)₂–H with each etchant"], "structures_ang": {"the separate cluster": ["Si -1.481 -1.152 -0.720", "Ge -0.502 0.791 0.270", "Si 1.864 0.550 0.514", "H -1.223 -2.344 0.131", "H -2.951 -0.991 -0.875", "H -0.888 -1.396 -2.061", "H -0.806 2.025 -0.609", "H -1.141 1.042 1.655", "H 2.465 1.764 1.126", "H 2.170 -0.618 1.382", "H 2.494 0.328 -0.813"], "the reactants' complex": ["Si -1.515 -0.064 -4.201", "Ge -1.703 -0.767 -1.924", "Si -0.155 -2.522 -1.438", "H -1.477 0.442 -0.998", "O -0.272 1.663 1.409", "O 0.464 1.976 0.229", "C 1.290 0.986 -0.184", "C 1.887 1.326 -1.513", "O 1.486 -0.035 0.442", "F 1.191 -0.246 4.594", "O 1.358 2.171 3.367", "O -2.028 -0.513 1.993", "O 0.462 -1.372 2.623", "H -1.791 -1.201 -5.117", "H -0.139 0.430 -4.469", "H -2.475 1.030 -4.508", "H -3.139 -1.280 -1.664", "H 1.217 -2.141 -1.857", "H -0.146 -2.861 0.007", "H -0.550 -3.736 -2.201", "H 1.336 1.359 3.923", "H 1.330 0.759 -2.276", "H 2.934 0.996 -1.531", "H 1.810 2.397 -1.738", "H 0.857 -0.758 3.736", "H 1.056 2.890 3.943", "H 0.367 1.897 2.168", "H -1.589 0.259 1.584", "H -2.434 -0.990 1.252", "H -0.507 -1.203 2.485", "H 0.876 -0.893 1.868"], "saddle 1": ["Si -2.813 -1.184 -2.517", "Ge -2.294 -0.704 -0.233", "Si -3.037 1.419 0.581", "H -0.660 -0.759 -0.153", "O 0.639 -0.807 -0.683", "O 2.279 -0.886 -1.231", "C 3.133 -0.842 -0.245", "C 4.559 -1.054 -0.706", "O 2.853 -0.662 0.941", "F 0.257 2.619 0.878", "O 0.298 1.632 -1.622", "O -0.975 -0.770 3.280", "O 0.969 0.793 2.216", "H -4.285 -1.263 -2.699", "H -2.203 -2.479 -2.913", "H -2.274 -0.104 -3.379", "H -2.714 -1.856 0.708", "H -2.525 1.672 1.949", "H -2.607 2.498 -0.339", "H -4.523 1.385 0.621", "H 0.290 2.110 -0.761", "H 4.647 -1.080 -1.799", "H 4.907 -2.012 -0.287", "H 5.182 -0.249 -0.292", "H 0.554 1.792 1.476", "H 1.079 1.964 -2.091", "H 0.521 0.112 -1.099", "H -1.769 -0.248 3.479", "H -1.289 -1.464 2.678", "H 0.230 0.221 2.552", "H 1.571 0.208 1.690"], "the products' complex": ["Si 0.980 -2.844 -2.063", "Ge -0.956 -1.470 -1.741", "Si -2.678 -2.351 -0.323", "H 0.370 -0.351 0.552", "O -0.268 0.006 -0.844", "O 0.787 1.344 2.202", "C 0.959 0.134 2.362", "C 1.424 -0.467 3.656", "O 0.747 -0.752 1.412", "F -0.720 4.142 -0.361", "O -2.193 1.858 -0.492", "O 1.323 3.044 0.148", "O 1.847 1.342 -1.865", "H 2.012 -2.093 -2.822", "H 1.529 -3.240 -0.742", "H 0.594 -4.061 -2.821", "H -1.516 -0.913 -3.068", "H -3.349 -3.495 -0.992", "H -2.075 -2.813 0.952", "H -3.678 -1.292 -0.035", "H -0.968 0.701 -0.699", "H 2.343 -1.047 3.480", "H 0.660 -1.168 4.026", "H 1.609 0.315 4.402", "H 1.582 2.489 -0.640", "H -2.635 1.729 0.361", "H -1.748 2.731 -0.422", "H 1.118 2.389 0.862", "H 0.203 3.664 -0.138", "H 1.063 0.794 -1.599", "H 1.637 1.676 -2.750"]}, "notes_on_the_results": {"doubts": ["The structures' own method gives a barrier 40 kJ/mol lower, so ωB97M-V's own saddle may lie elsewhere."]}, "run_times": ["search by a learned potential (OrbMol-v2) plus a model of solvation (31 atoms): 669 s on 32 vCPUs (Intel Xeon).", "convergence of saddles, with the descents to their ends, by B3LYP-D4 in C-PCM water, in PySCF (31 atoms): 1,520 s on 16 vCPUs (AMD EPYC).", "relaxation of the lowest candidates by B3LYP-D4 in C-PCM water, in PySCF, 2 runs (31 atoms): 643 to 675 s each on 16 vCPUs (AMD EPYC, Intel Xeon).", "vibrations by B3LYP-D4 in C-PCM water, in PySCF, 3 runs (31 atoms): 683 to 898 s each on 32 vCPUs (AMD EPYC).", "search by a learned potential (OrbMol-v2) plus a model of solvation, 3 runs (11 to 20 atoms): 15 to 1,059 s each on 16 vCPUs (AMD EPYC).", "relaxation of the lowest candidates by B3LYP-D4 in C-PCM water, in PySCF, 5 runs (8 to 20 atoms): 24 to 468 s each on 4 vCPUs (AMD EPYC).", "vibrations by B3LYP-D4 in C-PCM water, in PySCF, 4 runs (8 to 12 atoms): 50 to 249 s each on 4 vCPUs (AMD EPYC).", "vibrations by B3LYP-D4 in C-PCM water, in PySCF (20 atoms): 291 s on 16 vCPUs (AMD EPYC).", "search by a learned potential (OrbMol-v2) plus a model of solvation, 2 runs (8 to 9 atoms): 22 to 279 s each on 4 vCPUs (AMD EPYC).", "def2-TZVPD single points in PySCF, in four functionals in SMD water, and in ωB97M-V also in C-PCM and a vacuum, 3 runs (31 atoms): 612 to 726 s each on 8 vCPUs (AMD EPYC).", "def2-TZVPD single points in PySCF, in four functionals in SMD water, and in ωB97M-V also in C-PCM and a vacuum, 5 runs (8 to 20 atoms): 44 to 372 s each on 4 vCPUs (AMD EPYC)."]}